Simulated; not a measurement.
{"defect": "Ga in place of Al", "place": "6.0 Å into the amorphous Al₂O₃ from interface 2, the lower cation-terminated (001) face of In₀.₅Ga₀.₅As under Al₂O₃", "stack": "Al₂O₃ on cation-terminated In₀.₅Ga₀.₅As(001)", "series": ["Ga on the Al site of amorphous Al₂O₃ in a stack of Al₂O₃ on cation-terminated In₀.₅Ga₀.₅As(001), by its depth at interface 2, the lower cation-terminated (001) face of In₀.₅Ga₀.₅As under Al₂O₃"], "model": "The clean cell has 262 atoms and is 11.8 × 11.7 Å in the plane. It repeats 19 Å of In₀.₅Ga₀.₅As and 13 Å of amorphous Al₂O₃, with no vacuum. The cell is a periodic stack of 19 Å of In₀.₅Ga₀.₅As(001), at its own r²SCAN lattice in the plane, and 13 Å of amorphous Al₂O₃, of about 3.2 g/cm³. The alloy is ordered, with In and Ga in alternate planes that are normal to the interface. The channel's two faces have 19 In–O, 14 Ga–O and 2 Ga–H bonds. The film has just enough oxygen to close every shell. The learned potentials NEP89 and PET-MAD melted the film and cooled it over about 140 ps, with restraints that kept the faces' chosen bonds, the layers and a small dipole, and kept it from crystallising. It was chosen from several such quenches for a clean gap and a weak field in the channel, in r²SCAN. r²SCAN made and undid 12 defects in it, to let it settle, and relaxed its atoms and its period. A real interface has many local structures, and this is only one model. The disorder of so small a cell leaves a built-in field of about 0.5 V/nm in the film, in HSE06, which shifts its levels with depth.", "method": "Plane-wave PAW DFT in our DFT code, with waves that fade out about a cutoff of 510 eV and end at 561, the one k-point (¼, ¼, ¼) and 0.01 eV of Gaussian smearing. The meta-GGA r²SCAN and the screened hybrid HSE06 each relaxed all the atoms, at a fixed lattice. The learned potential PET-MAD, which knows no charge, relaxed 50 starts near this site and proposed 12 forms. Rough neutral single points, and then the relaxed states' orbitals, suggested which charges could be stable with the Fermi level between about -1.6 and 2.5 eV on HSE06's scale below. No charge past ±4 was tried, nor past ±2 in a cell that differs from the clean one only by an O atom or an added H. r²SCAN relaxed the likeliest forms, and some that were built by rule, with the charge 0 or −1. In each charge that it held, it also relaxed any new form among the lowest two that another learned potential found from those forms and 32 or more distortions. That search had two rounds, whose starts and forms are counted together, repeats included. The second had more and other distortions, and handed up to twice as many forms to r²SCAN. HSE06 relaxed the lowest of them and further starts, with the charge 0 or −1. Each charge's lowest state was then solved again, in every functional, with a free spin and a search for lower electronic states. A charge counts only if it stays at the defect. Its periodic images are removed by this study's own solution of Komsa and Pasquarello's model, with a Gaussian charge and a fitted dipole between layers of calculated permittivity, lined up at the far atoms. As a check, HSE06 relaxed each state again in a cell of twice the area, without that search. A layer's band edges are calculated apart, in the same functional on a k-mesh, and lined up by the potential at its inner atoms. They are the bulk material's, and lack a thin layer's confinement, though a monolayer's are those of the lone sheet. A crystal's have r²SCAN's shift from spin–orbit coupling, which nothing else has, and a glass's lie in the tails of its bands. No energy has vibrations or temperature.", "known_errors": "Against 10 measured levels of dangling bonds at Si and SiC under SiO₂, HSE06 was 0.58 eV off on average (28% of the gap). That failed our check, as it did no better between like cases than predicting no change. On Si its +1/0 levels were on average 0.31 eV too low (28%), and its 0/−1 levels 0.13 eV too high (12%). On SiC those of a C adatom over a second-layer C, which may not be the measured centre, were 2.01 eV too high (62%). Against 46 measured levels of main-group defects in bulk crystals, placed in the middle of such stacks' channels, HSE06 gave a value for 43, and was 0.13 eV off on average (7% of the gap). That missed our marks, but beat predicting no change between like cases. Against 24 measured levels of transition metals placed likewise, HSE06 was 0.18 eV off on average (13% of the gap). That passed our check. Against 9 measured levels in insulators, which are less surely assigned, HSE06 gave a value for 7, and was 0.54 eV off on average (8% of the insulator's calculated gap), mostly too low. That missed our marks, but beat predicting no change between like cases. Against 36 measured valence offsets at insulators, HSE06 was 0.73 eV off on average (36% of their size), mostly too low. That missed our marks, but beat predicting no change between like cases. HSE06's isotropic hyperfine couplings were a median of 22% from 9 measured ones. That missed our marks, but beat predicting no change between like cases. This stack's HSE06 barrier for holes from In₀.₅Ga₀.₅As into amorphous Al₂O₃, as a mean over its interfaces, is 0.50 eV (19%) under one laboratory's measurement. This stack's HSE06 barrier for electrons from the valence edge of In₀.₅Ga₀.₅As into amorphous Al₂O₃, as a mean over its interfaces, is 0.08 eV (2%) under the median of 2 laboratories' measurements. A 4×4 k-mesh moved r²SCAN's formation energies of seven defects by up to 0.03 eV (about 1%) in a stack on Si that is 12 Å wide, and a Si vacancy's by 0.18 eV (about 5%) in one of 11 Å. The search for forms had one round unless the method says two, and it can miss a lower one, above all in a glass. After one round, a harder search put some charge over 0.1 eV lower in r²SCAN in 18 of 70 random defects, by 0.55 eV on average (19% of those formation energies) and up to 1.3. After two, a third round did so in 8 of 50 others, by 0.47 eV on average (23% of those formation energies) and up to 1.0. A state with fewer than two unpaired electrons had our DFT code's light search for lower electronic states, and its standard one lowered none of 180 such states. In 139 defects, VASP's r²SCAN levels on the same structures differed by 0.02 eV on average (0.8% of the first layer's HSE06 gap).", "notes": ["None of the other charges that were tried gave HSE06 a deep level in that range. This cell can't show a shallow level.", "The defect may have further levels in its own layer's wider gap, since a charge whose orbital lies in the bands of In₀.₅Ga₀.₅As can't be kept on it here."], "conventions": "Edges, levels and orbitals count from each functional's own valence edge of In₀.₅Ga₀.₅As, where that layer comes nearest to the defect. A formation energy has the Fermi level there, and exchanges atoms with α-Ga and fcc Al. A solid element has its r²SCAN structure, a dense k-mesh, and no spin unless it's Cr, Mn, Fe, Co or Ni. A hybrid's energy for a metal is a doubtful zero, as the program often warned there of an unstable state, and its search lowered Co and Ni by 0.1 to 0.3 eV an atom. Atoms keep their numbers in the clean stack. The near atoms' places count from the defect's centre, with z across the layers. Each is at its periodic image nearest that, so a bond may cross the cell's edge. An IAO charge is an atom's charge in our DFT code's intrinsic atomic orbitals.", "the_site_in_the_clean_stack_in_HSE06": {"atoms": [{"atom": "Al244", "bonds_angstrom": ["O 1.765", "O 1.781", "O 1.827", "O 1.874", "O 2.221"], "iao_charge": 1.33}]}, "band_edges_eV": {"HSE06": {"In₀.₅Ga₀.₅As": {"valence": 0.0, "conduction": 0.52}, "amorphous Al₂O₃": {"valence": -2.19, "conduction": 3.25}}, "HISS": {"In₀.₅Ga₀.₅As": {"valence": 0.0, "conduction": 0.84}, "amorphous Al₂O₃": {"valence": -2.68, "conduction": 3.82}}, "TASK": {"In₀.₅Ga₀.₅As": {"valence": 0.0, "conduction": 0.83}, "amorphous Al₂O₃": {"valence": -1.73, "conduction": 4.39}}, "r²SCAN": {"In₀.₅Ga₀.₅As": {"valence": 0.0, "conduction": 0.19}, "amorphous Al₂O₃": {"valence": -1.57, "conduction": 2.8}}, "G₀W₀ from HSE06, in the bulk crystal, on HSE06's scale, with no like correction to the defect's levels": {"known_error": "G₀W₀'s edges aren't shown to be better than the hybrids'. It has no vertex terms or vibrations, its gap of Si is 1.41 eV, or 26% over the 1.12 measured at room temperature, and a start from r²SCAN made seven crystals' gaps 6 to 15% narrower.", "In₀.₅Ga₀.₅As": {"valence": -0.53, "conduction": 0.14}}}, "lowest held charges as the Fermi level rises through the gap of In₀.₅Ga₀.₅As": {"HSE06": ["0"], "HISS": ["0"], "TASK": ["0"], "r²SCAN": ["0"]}, "charge_states": [{"charge": "0", "formation_energy_eV": {"HSE06": 2.93, "HISS": 3.08, "r²SCAN": 2.99}, "in_HSE06": {"net_spin_moment_mu_B": 0, "atoms": [{"atom": "Ga263", "bonds_angstrom": {"O160": 1.817, "O150": 1.825, "O243": 1.858, "O205": 1.973}, "bond_angles_degrees": [84.6, 100.5, 110.2, 112.7, 119.8, 123.5], "iao_charge": 1.17}], "new_bonds_angstrom": {"O150–Ga263": 1.83, "O160–Ga263": 1.82, "O205–Ga263": 1.97, "O243–Ga263": 1.86}, "largest_move_of_a_host_atom_angstrom": {"within 5 Å": 0.13, "beyond": 0.04}, "included_correction_for_periodic_images_eV": 0.0, "near_atoms_angstrom": {"Ga263": [0.0, 0.0, 0.0], "O160": [1.79, 0.28, 0.05], "O150": [-0.91, 0.25, -1.56], "O243": [-0.42, -1.61, 0.83], "O205": [-0.54, 0.81, 1.72], "O132": [0.28, 2.35, -0.52], "Al142": [-0.21, -0.88, 2.57], "Al154": [-1.22, 2.05, -1.39], "O191": [-2.41, 1.42, 0.04], "Al152": [2.22, 1.49, -1.16], "O139": [1.46, -1.82, -1.82], "Al148": [-2.43, 0.57, 1.82], "Al206": [0.54, 1.8, 2.91], "Al252": [-2.01, -0.44, -2.8], "O153": [1.2, 0.08, 3.27], "Al199": [-1.38, -3.14, 0.7], "O229": [1.87, 0.92, -2.84]}}, "change of HSE06's formation energy in a cell of twice the area, eV": 0.0, "higher_forms_without_the_electronic_search": {"r²SCAN": [{"eV_higher": 0.1, "net_spin_moment_mu_B": 0, "new_bonds_angstrom": {"O139–Ga263": 2.04, "O150–Ga263": 1.81, "O160–Ga263": 1.81, "O243–Ga263": 1.8}}]}}], "to_add_to_HSE06's_formation_energies_eV": {"with Al from amorphous Al₂O₃ that is in equilibrium with the element O": -7.49}, "charges_tried_and_not_held": {"HSE06": {"−1": "the charge or a change of bonds went elsewhere in the stack"}, "r²SCAN": {"−1": "an electron lay in the stack's own empty states, wholly or in part"}}, "agreement_of_the_functionals": {"formation_energies_of_one_sign": "1 of 1"}, "run_times": ["r²SCAN relaxation in our DFT code, 4 runs (262 atoms): 147 to 476 s each on 16 vCPUs (AMD EPYC, Intel Xeon).", "search of the defect's forms with the learned potential PET-MAD, 2 runs (262 atoms): 245 to 335 s each on 16 vCPUs (AMD EPYC).", "r²SCAN single point with a search for lower states in our DFT code (262 atoms): 114 s on 32 vCPUs (AMD EPYC).", "r²SCAN rough single points on the proposed forms in our DFT code, 4 runs (262 atoms): 68 to 219 s each on 16 vCPUs (AMD EPYC, AMD EPYC 9755, Intel Xeon, Intel Xeon 6975P-C).", "r²SCAN relaxation in our DFT code, 3 runs (262 atoms): 14 to 22 s each on one H100.", "relaxations with a learned potential, and not DFT, 2 runs (262 atoms): 4 to 13 s each on one shared H100.", "r²SCAN single point with a search for lower states in our DFT code (262 atoms): 15 s on one H100.", "HSE06 relaxation in our DFT code (262 atoms): 330 s on 32 vCPUs (AMD EPYC).", "HSE06 single point with a search for lower states in our DFT code (262 atoms): 55 s on one H200.", "HSE06 relaxation in our DFT code, 3 runs (262 to 524 atoms): 21 to 58 s each on one H100.", "HSE06 single point with a search for lower states in our DFT code (262 atoms): 67 s on one H100.", "HISS single point with a search for lower states in our DFT code, 2 runs (262 atoms): 69 to 74 s each on one H100.", "TASK single point with a search for lower states in our DFT code (262 atoms): 15 s on one H100.", "TASK single point with a search for lower states in our DFT code (262 atoms): 143 s on 32 vCPUs (AMD EPYC).", "HSE06 relaxation in our DFT code (524 atoms): 81 s on one H200."]}